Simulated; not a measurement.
{"formula": "RbKSnBr4", "space_group": "I4mm", "property": "refractive index and optical absorption", "method": {"name": "r²SCAN+rVV10 by independent particles, moved to HSE06's gap, without excitons, local fields, phonons or spin–orbit coupling", "program": "dft", "known_error": "In our tests on 54 crystals with direct gaps over 1.2 eV, it missed the refractive index measured below the gap by 3% on average, while Abbe numbers were about a quarter too high, and absorption near the edge was often only half the measured."}, "notes": ["The onsets share the error of HSE06's gap. In our tests on 31 oxides and halides of Zn, Cd, Ga, In, Ge, Sn or Sb, HSE06's gap was nearly always narrower than the measured one, by 0.55 eV on average.", "If this is a halide perovskite, its gap with the coupling is far too narrow: in our tests by 0.5 eV with germanium, and in static cubic cells by 1.1 to 2.1 with tin and 1.5 with lead.", "Coordinates of k are in the reciprocal axes of the conventional cell.", "The remaining notes are on the crystal's structure and ground state.", "The gap of a halide in r²SCAN+rVV10 is typically 25 to 35% too narrow, by our tests.", "With spin–orbit coupling a gap in r²SCAN+rVV10 is usually too narrow, so it needn't be nearer the real one than the gap without."], "caution": "Some of these results are doubtful; see the notes after them.", "structure": {"cell": {"a": 5.707, "c": 16.929}, "sites": [["Rb", "2a", 0, 0, 0], ["K", "2a", 0, 0, 0.2724], ["Sn", "2a", 0, 0, 0.6362], ["Br", "2a", 0, 0, 0.4606], ["Br", "2a", 0, 0, 0.8057], ["Br", "4b", 0, 0.5, 0.1399]], "relaxed_in": "r²SCAN+rVV10", "starting_structure": "a calculated one from the Alexandria database"}, "values": {"refractive_index_at_long_wavelengths": 2.12, "electronic_permittivity": 4.52, "refractive_index_at_589_nm": 2.13, "refractive_index_at_589_nm_by_polarisation": {"across c": 2.21, "along c": 1.98}, "birefringence_at_long_wavelengths": 0.352, "birefringence_at_589_nm": 0.233, "abbe_number": null, "onset_of_direct_absorption_at_1_per_μm_eV": 1.48, "onset_above_band_gap_eV": 0.0, "onset_of_direct_absorption_at_10_per_μm_eV": 2.0, "direct_absorption_at_589_nm_per_μm": 10, "efficiency_of_an_ideal_solar_cell_0.5_μm_thick_by_direct_absorption_percent": 32.2}, "ground_state": {"method": "r²SCAN+rVV10", "program": "dft", "energy_above_hull_meV_per_atom": 87, "magnetic_order": "none"}, "notes_on_the_results": {"notes": ["Every transition is moved up by 0.29 eV, which makes the least direct gap 1.48 eV, as in HSE06. That is also its band gap.", "The transition across r²SCAN+rVV10's least direct gap, at the zone-boundary point k = (0.5, 0.5, 0), is allowed: its Kane energy 2|p|²/m is 4.08 eV, as a mean over polarisations (6.1 across c and 0.00 along c). Another strong transition lies only 0.08 eV higher, and isn't counted.", "Some polarisation reaches 1 per μm at 1.48 eV, and at 2.86 eV all of them do, a spread of 1.38 eV. By axis, it is first reached at 1.48 eV across c and 2.86 eV along c.", "Up to 8 eV, the mean ε₂, smoothed by 0.1 eV, has 5 peaks, of which the lowest in energy and the most prominent are 2.7 at 1.7 eV, 3.6 at 3.2 eV, 3.2 at 5.1 eV and 3.2 at 7.8 eV.", "Light of 589 nm lies above the direct gap, so the index there is the real part of a complex one, which we haven't tested and which can change fast with the wavelength. The mean index doesn't rise from 656 nm to 486, where it is 2.20 and 2.11, so it has no Abbe number.", "The mean indices, the absorption, its onsets and the efficiency are from n and k averaged over the three principal polarisations, whose permittivities are the eigenvalues of the complex tensor. The electronic permittivity is the mean of those eigenvalues in the static limit, and so needn't be the mean index squared. At 589 nm the three polarisations have indices of 1.98, 2.21 and 2.21, and coefficients 4πk/λ of 0.01, 15 and 15 per μm. Where the polarisations differ much, a real film or powder can be far from their mean, depending on its grains' size and orientation.", "Sunlight (AM1.5G) offers 29.5 mA/cm² above the band gap of 1.48 eV, of which a film 500 nm thick on a mirror, with no reflection at its front, absorbs 29.4. With only the radiative loss of a perfect absorber with that gap, a film's efficiency would be 32.2%.", "Spin–orbit coupling, which is left out, narrows the least direct gap by 0.19 eV, and may move the onsets by as much."]}, "run_times": {"this_property": ["HSE06 single point with band energies (7 atoms, 75 k-points, bands at 2 k-points): 19 s on 16 vCPUs (Intel Xeon).", "r²SCAN+rVV10 single point with independent-particle optics (7 atoms, 75 k-points, 77 bands, k·p interpolation between the k-points): 56 s on 4 vCPUs (Intel Xeon).", "r²SCAN+rVV10 single point with independent-particle optics (7 atoms, 75 k-points, 1 k-point for the optics, 13 empty bands): 36 s on 4 vCPUs (Intel Xeon).", "Together these used 11 vCPU-minutes."]}}